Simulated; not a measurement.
{"material": "amorphous Al₀.₅Ti₀.₅O₁.₀₇N₀.₄₆ on Ge₇Sn", "family": "amorphous insulators on silicon, germanium and other cubic channels", "design": {"channel": "Ge7Sn", "host": "Al", "guest": "Ti", "share": 0.5, "nitrogen": 0.3}, "what": "one periodic stack of amorphous Al₀.₅Ti₀.₅O₁.₀₇N₀.₄₆ and Ge₇Sn(001), with two interfaces", "formula": "Al30Sn12Ti30Ge76N32O73", "method": "A stack is periodic, with two abrupt interfaces on Ge₇Sn(001), and has no native oxide, interlayer, hydrogen or fixed charge. The insulator has just enough extra anions to take the electrons of the faces' cut bonds. The channel is an unstrained, ordered cell of eight atoms, and not a random alloy. The insulator was melted and quenched between the faces by the learned potential PET-MAD, with every mass set to 25 u, under restraints that keep the channel whole, its back bonds free of anions, the anions apart and the film unpolarised. Then r²SCAN relaxed it for up to about eight steps at one k-point, with the channel's inner planes held, and lined up the two sides by the potentials at their atoms. The insulator's edges are medians over 6 cells of the glass alone, which PET-MAD quenched and r²SCAN relaxed. They are from PBE0 with 1/ε∞ of exact exchange, in one snapshot of PET-MAD's zero-point and 300 K vibrations. The channel's edges are HSE06's at r²SCAN's lattice, with the valence edge raised as spin–orbit coupling raises r²SCAN's. The code is our DFT code, but for the channel's lattice and spin–orbit shift and the glass's ε∞, which are VASP's.", "check_against_measurements": {"summary": "This method failed its check, against internal photoemission from one group on 12 channels and photoemission from seven groups on silicon. Between channels, a change in the insulator's conduction edge over the channel's valence edge was 0.68 eV off (root mean square), where 0.5 was allowed and predicting no change gives 0.70. A change of insulator was 0.69 eV off for electrons, against 0.64, and 0.87 for holes, against 0.92. Without silica, both were about twice as far off as predicting no change. Against internal photoemission, the conduction edges of insulators other than silica lay 0.5 eV too low on silicon, on average, and 0.5 eV too high on germanium. Barriers for holes were 0.7 eV too high on average, and Al₂O₃'s and HfO₂'s on silicon 0.9 to 2.3 eV too high. Nine of the alloy channels weren't compared, SiGe among them. The channel's gap, which the barrier for electrons subtracts, is unchecked, as are the density, the permittivity and the bonds.", "properties": {}}, "caveats": ["The potential feels no long-range field, and it sets where the ions near the interface end up, and so the interface's dipole. Melting eight pairs again in r²SCAN moved their mean barriers by up to 0.7 eV, and the standard errors leave that out.", "A stack has a gap if r²SCAN gives it over 0.3 eV at its one k-point. The others are averaged in, and the mean is unsound if they are the majority.", "By our own rule, a cell is partly crystallised if its cations' strongest Bragg peak is over half a perfect crystal's. Glassy ones have 0.15 to 0.4 of it, and some lie between.", "The hybrid's gaps of these glasses can miss those of real films by about 2 eV either way. Silica's is 9.9 eV against a measured 8.9 (Afanas'ev and Stesmans, 2000)."], "caution": "Some of these results are doubtful; see the notes after them.", "against_photoemission": "This very pair wasn't compared. In the check's Al₂O₃ on Ge₇Sn, the insulator's conduction edge over the channel's valence edge is within 0.1 eV of one group's measured value, and the barrier for holes is 0.97 eV above what follows from that group's gap of the insulator. Nitrogen moves the valence edge, and this design may miss by another amount.", "this_stack": {"electron_barrier_ev": null, "hole_barrier_ev": null, "r2scan_gap_at_one_k_point_ev": 0.277}, "mean_of_all_stacks": {"electron_barrier_ev": null, "hole_barrier_ev": null, "percent_with_a_gap": 40.0}, "partly_crystallised": false, "strongest_bragg_peak_of_the_cations": 0.225, "mean_atom_of_the_channel_faces": {"bonds_to_insulator_anions": 2.0, "bonds_to_insulator_cations": 0.312, "bonds_along_the_face": 0.0, "share_with_under_four_bonds": 0.062}, "largest_force_left_ev_angstrom": 0.032, "quench_ps": 14.1, "structure_from_learned_potential": {"lattice_angstrom": [[11.592, 0.0, 0.0], [0.0, 11.592, 0.0], [0.0, 0.0, 31.389]], "sites_fractional": [["Ge", 0.9615, 0.9783, 0.47], ["Ge", 0.2902, 0.2539, 0.4695], ["Ge", 0.0045, 0.4752, 0.459], ["Ge", 0.2872, 0.7834, 0.4682], ["Ge", 0.4878, 0.9965, 0.4657], ["Ge", 0.7556, 0.3004, 0.4609], ["Ge", 0.4236, 0.4776, 0.4935], ["Ge", 0.7501, 0.7775, 0.4682], ["Ge", 0.1467, 0.3638, 0.4182], ["Sn", 0.3738, 0.1215, 0.4114], ["Ge", 0.1217, 0.8762, 0.4239], ["Sn", 0.3928, 0.6101, 0.4233], ["Ge", 0.6064, 0.4078, 0.4165], ["Sn", 0.8684, 0.1349, 0.4189], ["Ge", 0.6222, 0.8829, 0.4184], ["Sn", 0.869, 0.6247, 0.4203], ["Ge", 0.0108, 0.2533, 0.3711], ["Ge", 0.2357, 0.99, 0.37], ["Ge", 0.0049, 0.7531, 0.3731], ["Ge", 0.2508, 0.4986, 0.3712], ["Ge", 0.511, 0.259, 0.3697], ["Ge", 0.7462, 0.9992, 0.3703], ["Ge", 0.5075, 0.7527, 0.3719], ["Ge", 0.7461, 0.4988, 0.3684], ["Ge", 0.125, 0.125, 0.3247], ["Ge", 0.375, 0.375, 0.3247], ["Ge", 0.125, 0.625, 0.3247], ["Ge", 0.375, 0.875, 0.3247], ["Ge", 0.625, 0.125, 0.3247], ["Ge", 0.875, 0.375, 0.3247], ["Ge", 0.625, 0.625, 0.3247], ["Ge", 0.875, 0.875, 0.3247], ["Ge", 0.0041, 0.9959, 0.28], ["Ge", 0.2459, 0.2541, 0.28], ["Ge", 0.0041, 0.4959, 0.28], ["Ge", 0.2459, 0.7541, 0.28], ["Ge", 0.5041, 0.9959, 0.28], ["Ge", 0.7459, 0.2541, 0.28], ["Ge", 0.5041, 0.4959, 0.28], ["Ge", 0.7459, 0.7541, 0.28], ["Ge", 0.125, 0.375, 0.2323], ["Sn", 0.375, 0.125, 0.2323], ["Ge", 0.125, 0.875, 0.2323], ["Sn", 0.375, 0.625, 0.2323], ["Ge", 0.625, 0.375, 0.2323], ["Sn", 0.875, 0.125, 0.2323], ["Ge", 0.625, 0.875, 0.2323], ["Sn", 0.875, 0.625, 0.2323], ["Ge", 0.0041, 0.2541, 0.1847], ["Ge", 0.2459, 0.9959, 0.1847], ["Ge", 0.0041, 0.7541, 0.1847], ["Ge", 0.2459, 0.4959, 0.1847], ["Ge", 0.5041, 0.2541, 0.1847], ["Ge", 0.7459, 0.9959, 0.1847], ["Ge", 0.5041, 0.7541, 0.1847], ["Ge", 0.7459, 0.4959, 0.1847], ["Ge", 0.125, 0.125, 0.14], ["Ge", 0.375, 0.375, 0.14], ["Ge", 0.125, 0.625, 0.14], ["Ge", 0.375, 0.875, 0.14], ["Ge", 0.625, 0.125, 0.14], ["Ge", 0.875, 0.375, 0.14], ["Ge", 0.625, 0.625, 0.14], ["Ge", 0.875, 0.875, 0.14], ["Ge", 0.0096, 0.9903, 0.0925], ["Ge", 0.244, 0.2513, 0.0935], ["Ge", 0.996, 0.5017, 0.0982], ["Ge", 0.2522, 0.7501, 0.0956], ["Ge", 0.4933, 0.0075, 0.0929], ["Ge", 0.7533, 0.2503, 0.0944], ["Ge", 0.508, 0.4953, 0.0951], ["Ge", 0.7401, 0.7583, 0.0943], ["Ge", 0.1058, 0.3728, 0.0536], ["Sn", 0.3788, 0.144, 0.0377], ["Ge", 0.1373, 0.8672, 0.0457], ["Sn", 0.3928, 0.6342, 0.0467], ["Ge", 0.6385, 0.3848, 0.0487], ["Sn", 0.8858, 0.1238, 0.0431], ["Ge", 0.6109, 0.8743, 0.0471], ["Sn", 0.8759, 0.6328, 0.0478], ["Ge", 0.973, 0.292, 0.9972], ["Ge", 0.2639, 0.9788, 0.9964], ["Ge", 0.0363, 0.7197, 0.9991], ["Ge", 0.2408, 0.4939, 0.0156], ["Ge", 0.5523, 0.2571, 0.9948], ["Ge", 0.7125, 0.0197, 0.0068], ["Ge", 0.4888, 0.7783, 0.9892], ["Ge", 0.7568, 0.5013, 0.9954], ["O", 0.4014, 0.8812, 0.4914], ["N", 0.4818, 0.3171, 0.7677], ["Ti", 0.0161, 0.9046, 0.573], ["O", 0.0086, 0.0223, 0.5217], ["Al", 0.2694, 0.1469, 0.7867], ["Al", 0.0764, 0.2481, 0.6251], ["N", 0.3218, 0.5014, 0.5381], ["Ti", 0.0924, 0.5686, 0.8526], ["Al", 0.623, 0.6323, 0.5567], ["O", 0.8436, 0.8887, 0.4893], ["O", 0.7775, 0.6391, 0.5727], ["N", 0.0514, 0.2701, 0.9487], ["N", 0.5497, 0.0986, 0.8798], ["O", 0.853, 0.772, 0.7828], ["Ti", 0.2192, 0.5421, 0.9333], ["Al", 0.1542, 0.0512, 0.6916], ["Ti", 0.3876, 0.8028, 0.9076], ["O", 0.8461, 0.1109, 0.7264], ["Ti", 0.7984, 0.3588, 0.8056], ["O", 0.9889, 0.2327, 0.5692], ["N", 0.7307, 0.5429, 0.9364], ["Al", 0.8963, 0.1506, 0.6761], ["Al", 0.0671, 0.5449, 0.7562], ["Ti", 0.935, 0.6101, 0.5754], ["Al", 0.4287, 0.6361, 0.76], ["Ti", 0.9629, 0.8214, 0.8988], ["Al", 0.5364, 0.0207, 0.5632], ["Al", 0.1758, 0.699, 0.6146], ["Al", 0.6026, 0.1408, 0.6454], ["O", 0.004, 0.1059, 0.8837], ["Ti", 0.8125, 0.6633, 0.822], ["Al", 0.3939, 0.0894, 0.8726], ["O", 0.112, 0.6077, 0.5786], ["N", 0.3003, 0.6784, 0.9147], ["N", 0.5864, 0.4719, 0.709], ["Al", 0.0357, 0.1807, 0.8355], ["O", 0.1617, 0.096, 0.8236], ["Al", 0.0083, 0.3611, 0.9032], ["O", 0.4343, 0.742, 0.8508], ["O", 0.9342, 0.6075, 0.637], ["N", 0.3829, 0.5653, 0.7094], ["O", 0.4341, 0.3199, 0.851], ["O", 0.9463, 0.7681, 0.5533], ["O", 0.1962, 0.2004, 0.5914], ["Ti", 0.5129, 0.5553, 0.6646], ["Ti", 0.9737, 0.8423, 0.7528], ["N", 0.5302, 0.0841, 0.5103], ["Ti", 0.7474, 0.3253, 0.6416], ["Al", 0.5296, 0.216, 0.8115], ["O", 0.0846, 0.5546, 0.4959], ["Al", 0.0849, 0.7946, 0.6782], ["Ti", 0.7355, 0.4895, 0.7264], ["O", 0.7775, 0.1793, 0.9146], ["N", 0.2544, 0.7406, 0.523], ["Al", 0.207, 0.7431, 0.7872], ["O", 0.6628, 0.9026, 0.7314], ["O", 0.9158, 0.3015, 0.6555], ["Ti", 0.8435, 0.0916, 0.7822], ["O", 0.3976, 0.12, 0.8156], ["N", 0.2503, 0.4771, 0.8731], ["O", 0.3893, 0.9774, 0.5774], ["Ti", 0.7528, 0.3605, 0.9253], ["N", 0.607, 0.1044, 0.9801], ["Al", 0.8593, 0.0672, 0.8914], ["O", 0.9372, 0.7894, 0.695], ["O", 0.5436, 0.9806, 0.6497], ["Ti", 0.3367, 0.7255, 0.688], ["Al", 0.6151, 0.6308, 0.9057], ["O", 0.3519, 0.3471, 0.7017], ["O", 0.2518, 0.2996, 0.7958], ["O", 0.962, 0.5029, 0.7196], ["Al", 0.194, 0.5912, 0.531], ["O", 0.0893, 0.8777, 0.8748], ["N", 0.6534, 0.3339, 0.831], ["O", 0.5799, 0.9063, 0.8174], ["O", 0.9321, 0.4652, 0.5588], ["O", 0.7553, 0.6564, 0.7088], ["O", 0.0799, 0.8194, 0.622], ["N", 0.8497, 0.3787, 0.9753], ["N", 0.5698, 0.6955, 0.7714], ["Ti", 0.4402, 0.4705, 0.5794], ["Al", 0.8374, 0.7056, 0.665], ["O", 0.3359, 0.8851, 0.6847], ["Ti", 0.9646, 0.4576, 0.6656], ["Ti", 0.3695, 0.8129, 0.5582], ["O", 0.2487, 0.0823, 0.7373], ["O", 0.311, 0.7607, 0.6076], ["Al", 0.6412, 0.0257, 0.8425], ["O", 0.6842, 0.7464, 0.5183], ["Al", 0.1928, 0.9537, 0.8467], ["Ti", 0.5826, 0.8257, 0.6262], ["O", 0.2168, 0.6607, 0.8326], ["O", 0.7599, 0.3432, 0.7497], ["O", 0.4742, 0.3267, 0.5719], ["O", 0.5143, 0.7466, 0.5739], ["O", 0.5938, 0.3049, 0.6551], ["O", 0.8648, 0.9316, 0.9157], ["Ti", 0.2679, 0.327, 0.8577], ["O", 0.1901, 0.1859, 0.5033], ["N", 0.9082, 0.223, 0.8062], ["Ti", 0.527, 0.433, 0.832], ["O", 0.7896, 0.5235, 0.7922], ["N", 0.3213, 0.749, 0.7487], ["N", 0.5199, 0.7248, 0.6735], ["N", 0.0458, 0.1254, 0.6623], ["N", 0.7157, 0.2693, 0.5154], ["Al", 0.1061, 0.1384, 0.5458], ["N", 0.7349, 0.7859, 0.6303], ["O", 0.868, 0.3921, 0.8816], ["N", 0.2971, 0.4408, 0.9662], ["N", 0.5339, 0.747, 0.9351], ["O", 0.3989, 0.5293, 0.8004], ["Al", 0.2797, 0.9124, 0.743], ["N", 0.1672, 0.0416, 0.9592], ["O", 0.8797, 0.9457, 0.5914], ["O", 0.2869, 0.0741, 0.6559], ["O", 0.37, 0.8784, 0.9696], ["O", 0.4332, 0.9734, 0.7448], ["O", 0.1004, 0.2968, 0.8641], ["Ti", 0.8676, 0.3239, 0.5452], ["Ti", 0.5545, 0.2394, 0.5298], ["Ti", 0.6312, 0.7529, 0.7221], ["O", 0.573, 0.5515, 0.6073], ["O", 0.0719, 0.7012, 0.7656], ["N", 0.6885, 0.6939, 0.8573], ["Al", 0.2692, 0.0656, 0.6002], ["O", 0.1925, 0.478, 0.7376], ["O", 0.2883, 0.1906, 0.895], ["Al", 0.5705, 0.7571, 0.8254], ["Al", 0.5115, 0.3128, 0.7062], ["O", 0.9565, 0.9762, 0.7816], ["Ti", 0.906, 0.5879, 0.9167], ["N", 0.9634, 0.7203, 0.9469], ["N", 0.9392, 0.6691, 0.8648], ["Ti", 0.3457, 0.397, 0.7593], ["O", 0.5079, 0.5409, 0.8761], ["N", 0.4341, 0.3171, 0.4872], ["O", 0.1097, 0.3964, 0.6494], ["O", 0.5737, 0.1451, 0.5899], ["O", 0.8992, 0.3694, 0.4837], ["O", 0.6451, 0.9184, 0.5744], ["Ti", 0.4207, 0.0233, 0.6859], ["O", 0.7561, 0.1562, 0.6505], ["N", 0.124, 0.904, 0.7168], ["O", 0.0398, 0.493, 0.8082], ["N", 0.1859, 0.6595, 0.6716], ["O", 0.3214, 0.9544, 0.8787], ["Ti", 0.2601, 0.4875, 0.6809], ["O", 0.2202, 0.8908, 0.7976], ["O", 0.6294, 0.1035, 0.7902], ["O", 0.1444, 0.6094, 0.9882], ["O", 0.7615, 0.3502, 0.5875], ["Ti", 0.136, 0.1505, 0.9221], ["Al", 0.5706, 0.9744, 0.766], ["Ti", 0.7794, 0.8258, 0.5708], ["N", 0.0518, 0.5121, 0.9108], ["N", 0.6013, 0.3125, 0.9428], ["Al", 0.3538, 0.6059, 0.86], ["O", 0.3693, 0.4953, 0.6336], ["O", 0.5118, 0.1549, 0.6955], ["O", 0.1531, 0.9982, 0.5743], ["Al", 0.6265, 0.1598, 0.9239], ["O", 0.7897, 0.462, 0.6696], ["O", 0.5476, 0.524, 0.5273], ["O", 0.7898, 0.0309, 0.8431]]}, "structure_after_r2scan": {"lattice_angstrom": [[11.592, 0.0, 0.0], [0.0, 11.592, 0.0], [0.0, 0.0, 31.389]], "sites_fractional": [["Ge", 0.9629, 0.9826, 0.4657], ["Ge", 0.2799, 0.2562, 0.4677], ["Ge", 0.9977, 0.4743, 0.4575], ["Ge", 0.2771, 0.7866, 0.4678], ["Ge", 0.4847, 0.994, 0.4645], ["Ge", 0.7474, 0.3035, 0.4581], ["Ge", 0.4122, 0.4803, 0.4925], ["Ge", 0.7496, 0.7777, 0.4664], ["Ge", 0.1415, 0.3667, 0.4175], ["Sn", 0.3726, 0.123, 0.4123], ["Ge", 0.1209, 0.8808, 0.4212], ["Sn", 0.3798, 0.6155, 0.424], ["Ge", 0.6015, 0.4137, 0.4149], ["Sn", 0.8625, 0.1387, 0.4177], ["Ge", 0.6196, 0.8801, 0.418], ["Sn", 0.8658, 0.6239, 0.4193], ["Ge", 0.0091, 0.2527, 0.3701], ["Ge", 0.2389, 0.9928, 0.3685], ["Ge", 0.0041, 0.7529, 0.372], ["Ge", 0.2484, 0.4987, 0.3702], ["Ge", 0.5107, 0.2592, 0.3694], ["Ge", 0.7444, 0.9971, 0.3696], ["Ge", 0.5034, 0.7496, 0.3717], ["Ge", 0.7446, 0.4969, 0.367], ["Ge", 0.125, 0.125, 0.3247], ["Ge", 0.375, 0.375, 0.3247], ["Ge", 0.125, 0.625, 0.3247], ["Ge", 0.375, 0.875, 0.3247], ["Ge", 0.625, 0.125, 0.3247], ["Ge", 0.875, 0.375, 0.3247], ["Ge", 0.625, 0.625, 0.3247], ["Ge", 0.875, 0.875, 0.3247], ["Ge", 0.0041, 0.9959, 0.28], ["Ge", 0.2459, 0.2541, 0.28], ["Ge", 0.0041, 0.4959, 0.28], ["Ge", 0.2459, 0.7541, 0.28], ["Ge", 0.5041, 0.9959, 0.28], ["Ge", 0.7459, 0.2541, 0.28], ["Ge", 0.5041, 0.4959, 0.28], ["Ge", 0.7459, 0.7541, 0.28], ["Ge", 0.125, 0.375, 0.2323], ["Sn", 0.375, 0.125, 0.2323], ["Ge", 0.125, 0.875, 0.2323], ["Sn", 0.375, 0.625, 0.2323], ["Ge", 0.625, 0.375, 0.2323], ["Sn", 0.875, 0.125, 0.2323], ["Ge", 0.625, 0.875, 0.2323], ["Sn", 0.875, 0.625, 0.2323], ["Ge", 0.0041, 0.2541, 0.1847], ["Ge", 0.2459, 0.9959, 0.1847], ["Ge", 0.0041, 0.7541, 0.1847], ["Ge", 0.2459, 0.4959, 0.1847], ["Ge", 0.5041, 0.2541, 0.1847], ["Ge", 0.7459, 0.9959, 0.1847], ["Ge", 0.5041, 0.7541, 0.1847], ["Ge", 0.7459, 0.4959, 0.1847], ["Ge", 0.125, 0.125, 0.14], ["Ge", 0.375, 0.375, 0.14], ["Ge", 0.125, 0.625, 0.14], ["Ge", 0.375, 0.875, 0.14], ["Ge", 0.625, 0.125, 0.14], ["Ge", 0.875, 0.375, 0.14], ["Ge", 0.625, 0.625, 0.14], ["Ge", 0.875, 0.875, 0.14], ["Ge", 0.0074, 0.992, 0.0924], ["Ge", 0.2428, 0.2507, 0.0934], ["Ge", 0.9954, 0.5009, 0.098], ["Ge", 0.2512, 0.7504, 0.0957], ["Ge", 0.4935, 0.0083, 0.0926], ["Ge", 0.7517, 0.252, 0.0944], ["Ge", 0.5074, 0.4966, 0.0953], ["Ge", 0.7397, 0.7574, 0.0945], ["Ge", 0.1038, 0.3715, 0.053], ["Sn", 0.3745, 0.1399, 0.0368], ["Ge", 0.1354, 0.8673, 0.0462], ["Sn", 0.3867, 0.6305, 0.0463], ["Ge", 0.6344, 0.3827, 0.0485], ["Sn", 0.8811, 0.124, 0.0422], ["Ge", 0.6072, 0.8698, 0.047], ["Sn", 0.8718, 0.6293, 0.0473], ["Ge", 0.9702, 0.2914, 0.9968], ["Ge", 0.2588, 0.9757, 0.9961], ["Ge", 0.0343, 0.7173, 0.0008], ["Ge", 0.2378, 0.4909, 0.015], ["Ge", 0.5461, 0.2554, 0.9951], ["Ge", 0.7008, 0.0229, 0.0092], ["Ge", 0.482, 0.7743, 0.9893], ["Ge", 0.7525, 0.4983, 0.9951], ["O", 0.3941, 0.8807, 0.4902], ["N", 0.4716, 0.316, 0.768], ["Ti", 0.0058, 0.9052, 0.5702], ["O", 0.0077, 0.019, 0.5185], ["Al", 0.2583, 0.1443, 0.7868], ["Al", 0.0606, 0.2472, 0.6251], ["N", 0.3111, 0.5035, 0.5378], ["Ti", 0.0804, 0.569, 0.8531], ["Al", 0.612, 0.6365, 0.556], ["O", 0.8501, 0.887, 0.4824], ["O", 0.7642, 0.6361, 0.5718], ["N", 0.0451, 0.2654, 0.9477], ["N", 0.5395, 0.0996, 0.8786], ["O", 0.8417, 0.7677, 0.7826], ["Ti", 0.2092, 0.5382, 0.933], ["Al", 0.1407, 0.0498, 0.6918], ["Ti", 0.3781, 0.7988, 0.9077], ["O", 0.8335, 0.113, 0.7257], ["Ti", 0.7893, 0.3578, 0.8088], ["O", 0.9745, 0.2306, 0.5662], ["N", 0.7256, 0.5404, 0.9358], ["Al", 0.8833, 0.1488, 0.675], ["Al", 0.055, 0.5423, 0.7564], ["Ti", 0.9201, 0.6087, 0.5744], ["Al", 0.4146, 0.6352, 0.7599], ["Ti", 0.9545, 0.8208, 0.9], ["Al", 0.5234, 0.024, 0.5627], ["Al", 0.1643, 0.6993, 0.6131], ["Al", 0.5879, 0.1409, 0.6454], ["O", 0.9942, 0.1022, 0.8835], ["Ti", 0.8036, 0.6625, 0.8233], ["Al", 0.3833, 0.0867, 0.8726], ["O", 0.0994, 0.6081, 0.5774], ["N", 0.2904, 0.6754, 0.9133], ["N", 0.5759, 0.4703, 0.7092], ["Al", 0.026, 0.1774, 0.8356], ["O", 0.151, 0.0926, 0.8233], ["Al", 0.9971, 0.3564, 0.9026], ["O", 0.4237, 0.7394, 0.8506], ["O", 0.9192, 0.6036, 0.6366], ["N", 0.373, 0.5683, 0.7079], ["O", 0.4229, 0.3178, 0.851], ["O", 0.932, 0.7685, 0.5527], ["O", 0.1816, 0.2014, 0.5913], ["Ti", 0.5031, 0.5547, 0.6642], ["Ti", 0.964, 0.8409, 0.7521], ["N", 0.5223, 0.0849, 0.5093], ["Ti", 0.7355, 0.3223, 0.6396], ["Al", 0.5179, 0.2126, 0.8121], ["O", 0.0789, 0.5572, 0.493], ["Al", 0.0727, 0.7948, 0.677], ["Ti", 0.7249, 0.4849, 0.7275], ["O", 0.7678, 0.1745, 0.9146], ["N", 0.2409, 0.7451, 0.5228], ["Al", 0.1945, 0.7402, 0.7869], ["O", 0.6508, 0.9005, 0.7309], ["O", 0.9068, 0.2987, 0.6508], ["Ti", 0.8323, 0.09, 0.7815], ["O", 0.3861, 0.1175, 0.8156], ["N", 0.2406, 0.4752, 0.8725], ["O", 0.376, 0.9789, 0.5767], ["Ti", 0.746, 0.357, 0.9251], ["N", 0.5949, 0.0992, 0.9796], ["Al", 0.8495, 0.0636, 0.8909], ["O", 0.9258, 0.786, 0.6944], ["O", 0.5299, 0.9805, 0.6504], ["Ti", 0.3258, 0.7251, 0.6871], ["Al", 0.6072, 0.627, 0.9055], ["O", 0.3416, 0.3484, 0.7023], ["O", 0.2417, 0.2968, 0.7954], ["O", 0.9502, 0.5008, 0.7196], ["Al", 0.1829, 0.5928, 0.5302], ["O", 0.0791, 0.8733, 0.8739], ["N", 0.6423, 0.3304, 0.8315], ["O", 0.5701, 0.904, 0.817], ["O", 0.9215, 0.4666, 0.5552], ["O", 0.7426, 0.6515, 0.7078], ["O", 0.0683, 0.8189, 0.6209], ["N", 0.8494, 0.3804, 0.9729], ["N", 0.5563, 0.6937, 0.7707], ["Ti", 0.4291, 0.4749, 0.5786], ["Al", 0.825, 0.7038, 0.6648], ["O", 0.3198, 0.8849, 0.6845], ["Ti", 0.9514, 0.4564, 0.6655], ["Ti", 0.3568, 0.8144, 0.5575], ["O", 0.2371, 0.0795, 0.7372], ["O", 0.3019, 0.7573, 0.6069], ["Al", 0.6315, 0.0235, 0.8421], ["O", 0.6837, 0.7567, 0.518], ["Al", 0.1827, 0.9505, 0.8465], ["Ti", 0.5714, 0.8281, 0.6259], ["O", 0.2054, 0.6576, 0.8322], ["O", 0.7511, 0.3429, 0.752], ["O", 0.471, 0.334, 0.5702], ["O", 0.5058, 0.7514, 0.5729], ["O", 0.5824, 0.3056, 0.6551], ["O", 0.8534, 0.9286, 0.9158], ["Ti", 0.2568, 0.3251, 0.8583], ["O", 0.1813, 0.1899, 0.5027], ["N", 0.8981, 0.2188, 0.8057], ["Ti", 0.5164, 0.4296, 0.8315], ["O", 0.7786, 0.5214, 0.7949], ["N", 0.3083, 0.7484, 0.748], ["N", 0.5105, 0.7259, 0.673], ["N", 0.0332, 0.1237, 0.662], ["N", 0.7037, 0.275, 0.5127], ["Al", 0.0953, 0.1404, 0.5447], ["N", 0.7246, 0.7869, 0.6296], ["O", 0.8569, 0.3784, 0.8789], ["N", 0.2874, 0.4372, 0.9644], ["N", 0.5243, 0.7411, 0.9352], ["O", 0.387, 0.5285, 0.8002], ["Al", 0.2663, 0.9104, 0.7432], ["N", 0.1607, 0.0333, 0.9577], ["O", 0.8696, 0.952, 0.5874], ["O", 0.2744, 0.0743, 0.6558], ["O", 0.3636, 0.8734, 0.9695], ["O", 0.4214, 0.9704, 0.7446], ["O", 0.09, 0.2955, 0.8629], ["Ti", 0.8538, 0.3242, 0.5429], ["Ti", 0.5424, 0.2436, 0.5272], ["Ti", 0.6201, 0.7506, 0.7221], ["O", 0.5612, 0.5566, 0.6072], ["O", 0.0603, 0.6978, 0.7651], ["N", 0.6774, 0.6927, 0.8568], ["Al", 0.2566, 0.0675, 0.6001], ["O", 0.182, 0.4788, 0.7374], ["O", 0.2777, 0.1867, 0.8949], ["Al", 0.5595, 0.7551, 0.825], ["Al", 0.5014, 0.3127, 0.7066], ["O", 0.9446, 0.9741, 0.7808], ["Ti", 0.9005, 0.5891, 0.9199], ["N", 0.9611, 0.7211, 0.9484], ["N", 0.9276, 0.6671, 0.8673], ["Ti", 0.3345, 0.3939, 0.7597], ["O", 0.4991, 0.5383, 0.8751], ["N", 0.4259, 0.3196, 0.4862], ["O", 0.0974, 0.3971, 0.65], ["O", 0.5551, 0.1467, 0.5907], ["O", 0.8915, 0.3679, 0.4817], ["O", 0.6338, 0.9232, 0.5756], ["Ti", 0.4063, 0.0234, 0.6866], ["O", 0.7427, 0.1549, 0.6496], ["N", 0.1093, 0.9022, 0.7167], ["O", 0.0262, 0.4938, 0.8088], ["N", 0.1749, 0.6585, 0.6703], ["O", 0.3112, 0.9517, 0.8781], ["Ti", 0.2472, 0.4889, 0.6804], ["O", 0.2071, 0.8876, 0.7975], ["O", 0.6171, 0.1015, 0.7899], ["O", 0.1412, 0.6073, 0.9882], ["O", 0.7494, 0.3537, 0.5857], ["Ti", 0.1274, 0.1444, 0.9222], ["Al", 0.5589, 0.972, 0.7658], ["Ti", 0.768, 0.8308, 0.5711], ["N", 0.0411, 0.5075, 0.9105], ["N", 0.596, 0.3094, 0.9427], ["Al", 0.3442, 0.6031, 0.859], ["O", 0.359, 0.4947, 0.6338], ["O", 0.4982, 0.1552, 0.6955], ["O", 0.1408, 0.9997, 0.5745], ["Al", 0.6171, 0.1569, 0.9239], ["O", 0.7788, 0.4526, 0.6707], ["O", 0.5353, 0.5326, 0.5259], ["O", 0.7797, 0.028, 0.8426]]}, "definitions": "The barrier for holes is the channel's valence edge less the insulator's, and that for electrons is the insulator's conduction edge less the channel's. By our own rule, the glass's valence edge passes over one filled level for every 20 anions, which in oxides usually puts it 0.2 to 0.7 eV under the highest, and with nitrogen can put it further. Its conduction edge passes over up to as many empty levels that are spread over fewer than ten atoms.", "notes_on_the_results": {"caveats": ["The channel has next to no gap in this calculation, and any that the real one has would lower the barrier for electrons."], "why_null": "Most of this design's stacks have no gap, so charge can cross their interfaces and pin the line-up. The mean barriers are left null, as are those of each stack with no gap."}, "run_times": ["r²SCAN and HSE06 on the channel's crystal in our DFT code (8 atoms): 55 s on 16 vCPUs (Intel Xeon).", "melt, quench and vibrations of the glass with PET-MAD, 6 runs (116 atoms): 3,328 to 3,561 s each on 4 vCPUs (AMD EPYC).", "r²SCAN relaxation of the glass in our DFT code, 6 runs (116 atoms): 139 to 421 s each on 16 vCPUs (AMD EPYC, Intel Xeon).", "levels of the glass in our DFT code, once with HSE06 and twice with dielectric-dependent PBE0, 6 runs (116 atoms): 267 to 682 s each on 16 vCPUs (AMD EPYC, Intel Xeon).", "melt and quench of the insulator on the channel with PET-MAD, 10 runs (253 atoms): 645 to 1,975 s each on 16 vCPUs (AMD EPYC, Intel Xeon).", "r²SCAN relaxation of the stack in our DFT code, 10 runs (253 atoms): 251 to 527 s each on 16 vCPUs (AMD EPYC, Intel Xeon)."]}